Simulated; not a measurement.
{"formula": "La3RhPt", "space_group": "P2_1/m", "property": "relaxed structure and formation energy", "method": {"name": "r²SCAN", "program": "our DFT code", "known_error": "On alloys and other crystals with few anions or none in our tests, it missed measured formation enthalpies by 0.05 eV per atom and volumes by 1.5% on average. Its competing phases and elements may have used any of our builds. Put on one zero, their energies agreed within 0.13 meV per atom in nine of ten, but about one magnetic run in fifty ended in another state."}, "notes": ["DFT took every step of the relaxation. No distortion of lower symmetry was looked for, except any that an order of spins or orbitals brings, so the crystal may be unstable against one.", "The values with spin–orbit coupling rest on a further run, with no atom moved. All the others leave it out. In our tests on six compounds, our DFT code and VASP differed by 0.01 eV per atom on average in the coupling's effect on the formation energy.", "The hull is built from a list of measured and predicted phases of these elements, in the same method. Most of those were relaxed by a learned potential and then loosely by DFT, which in a few left the potential's cell as it was.", "In our tests the cohesive energies of 22 transition metals missed by 0.4 eV per atom on average, and a compound carries its elements' errors in proportion.", "The states at the Fermi level are averaged over about 0.1 eV.", "A label such as La1 counts that element's sites, in the structure's order.", "The formation energy is relative to double hcp La, fcc Rh and fcc Pt.", "Our list of phases has no other structure of this formula, so none was compared."], "caution": "Some of these results are doubtful; see the notes after them.", "values": {"formation_energy_eV_per_atom": -0.844, "energy_above_hull_meV_per_atom": 39, "cohesive_energy_eV_per_atom": 5.43, "band_gap_eV": 0.0, "states_at_fermi_level_per_eV_per_atom": 0.76, "unenhanced_sommerfeld_coefficient_mJ_per_K2_per_mol_of_atoms": 1.8, "density_g_per_cm3": 8.06, "volume_Å3_per_atom": 29.44, "magnetic_order": "none", "formation_energy_with_spin_orbit_eV_per_atom": -0.827, "band_gap_with_spin_orbit_eV": 0.0, "states_at_fermi_level_with_spin_orbit_per_eV_per_atom": 0.77, "dimensions_of_bonding": 3, "is_polar": false, "nearest_neighbours_Å": {"La–Rh": 2.71, "La–Pt": 3.07}, "neighbours": {"La1": "1 Rh at 2.71 Å, 2 Pt at 3.07 Å and 6 La at 3.72 to 4.01 Å", "La2": "2 Rh at 2.89 Å, 3 Pt (2 at 3.08 and 1 at 3.12 Å) and 9 La at 3.72 to 4.01 Å", "La3": "3 Rh at 2.93 Å, 2 Pt at 3.12 Å and 10 La at 3.75 to 4.21 Å", "Rh": "6 La (1 at 2.71, 2 at 2.89 and 3 at 2.93 Å) [octahedron, angles 85 to 96°]", "Pt": "7 La (2 at 3.07, 2 at 3.08 and 3 at 3.12 Å)"}, "lowest_mixture_of_other_formulas": [{"formula": "La5Rh3", "space_group": "P-1", "share_of_atoms": 0.533, "formation_energy_eV_per_atom": -0.67, "structure_is_from": "Alexandria"}, {"formula": "La4Pt3", "space_group": "R-3c", "share_of_atoms": 0.467, "formation_energy_eV_per_atom": -1.126, "structure_is_from": "Alexandria"}], "energy_above_that_mixture_meV_per_atom": 39}, "structure": {"cell": {"a": 8.637, "b": 4.015, "c": 8.724, "beta": 103.27}, "sites": [["La", "2e", 0.0083, 0.25, 0.2129], ["La", "2e", 0.6374, 0.25, 0.8954], ["La", "2e", 0.6757, 0.25, 0.4232], ["Rh", "2e", 0.3272, 0.25, 0.3327], ["Pt", "2e", 0.2667, 0.25, 0.8313]], "relaxed_in": "r²SCAN", "before_relaxation": {"source": "a calculated one from the Alexandria database", "space_group": "P2_1/m", "cell": {"a": 8.657, "b": 4.035, "c": 8.69, "beta": 102.93}, "sites": [["La", "2e", 0.011, 0.25, 0.206], ["La", "2e", 0.6347, 0.25, 0.8936], ["La", "2e", 0.6792, 0.25, 0.4221], ["Rh", "2e", 0.332, 0.25, 0.3357], ["Pt", "2e", 0.2629, 0.25, 0.834]]}}, "notes_on_the_results": {"notes": ["Started from a learned potential's guess instead, DFT relaxes the crystal into another form, which isn't clearly lower.", "No lower state came from starting with parallel spins."]}, "run_times": {"relaxation_and_ground_state": ["The learned potential PET-MAD, first guess at the structure, which DFT may not use (10 atoms): 15 s on 4 vCPUs (AMD EPYC).", "Our DFT code, r²SCAN single point, 4 runs (10 atoms): from 16 s (112 k-points, light settings) to 47 s (36 k-points, spin-polarised) on 4 vCPUs (AMD EPYC), summing to 1.9 min.", "Our DFT code, r²SCAN single point, 13 runs (10 atoms): from 12 s to 19 s (both of those: 120 k-points, spin-polarised, light settings) on 16 vCPUs (AMD EPYC), summing to 3.3 min.", "Our DFT code, r²SCAN relaxation, 3 runs (10 atoms): from 9 s (48 k-points, 4 steps) to 27 s (140 k-points, 8 steps) on 16 vCPUs (AMD EPYC), summing to 54 s.", "Our DFT code, r²SCAN single point with band energies (10 atoms, 150 k-points, bands at 226 k-points): 24 s on 16 vCPUs (AMD EPYC).", "Our DFT code, r²SCAN single point with density of states (10 atoms, 72 k-points, 576-point k-mesh for the density of states): 21 s on 16 vCPUs (AMD EPYC).", "Our DFT code, r²SCAN+SOC single point with density of states (10 atoms, 72 k-points, 576-point k-mesh for the density of states): 63 s on 16 vCPUs (AMD EPYC).", "Together these used 1.8 vCPU-hours."]}}